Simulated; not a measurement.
{"formula": "CsK2HgF6", "space_group": "P2_1/c", "property": "effective masses", "method": {"name": "r²SCAN without spin–orbit coupling or phonons, as the bare bands' conductivity masses, averaged over each edge's carriers at 300 K", "program": "The DFT code and BoltzTraP2 26.3.1"}, "notes": ["A carrier's mass is the harmonic mean over directions.", "The distance to the next band is the least at one k-point, among the states within 0.1 eV of the edge.", "Spin–orbit coupling on its heavy atoms can change the masses markedly.", "The moments are held in their order, which a real crystal may have lost at 300 K. Another order, even of nearly the same energy, can halve or double a heavy mass.", "Values are capped at 50 mₑ. A heavier mass is only rough, and the interpolation's noise can make it far too light.", "The remaining notes are on the crystal's structure and ground state.", "r²SCAN can choose the wrong magnetic order, or give one to a crystal that really has none."], "caution": "Some of these results are doubtful; see the notes after them.", "values": {"electron_mass_mₑ": "over 50", "electron_masses_by_direction_mₑ": {"at 2° from c": "over 50", "along b": "over 50", "at 2° from the normal to the bc plane": "over 50"}, "electron_density_of_states_mass_mₑ": 26, "effective_density_of_conduction_states_at_300_K_per_cm3": 3.3e+21, "distance_to_the_next_conduction_band_of_its_spin_eV": 0.0, "hole_mass_mₑ": "over 50", "hole_masses_by_direction_mₑ": {"along b": 26, "along a": "over 50", "normal to the ab plane": "over 50"}, "hole_density_of_states_mass_mₑ": 18, "effective_density_of_valence_states_at_300_K_per_cm3": 1.9e+21, "distance_to_the_next_valence_band_of_its_spin_eV": 0.0}, "structure": {"cell": {"a": 6.42, "b": 6.976, "c": 10.796, "beta": 123.05}, "sites": [["Cs", "2a", 0, 0, 0], ["K", "4e", 0.2058, 0.0343, 0.7263], ["Hg", "2d", 0.5, 0, 0.5], ["F", "4e", 0.2055, 0.1499, 0.4839], ["F", "4e", 0.1956, 0.7415, 0.8656], ["F", "4e", 0.4409, 0.1272, 0.3059]], "relaxed_in": "r²SCAN", "starting_structure": "a calculated one from the Alexandria database"}, "ground_state": {"method": "r²SCAN", "program": "dft", "energy_above_hull_meV_per_atom": 31, "magnetic_order": "antiferromagnetic"}, "notes_on_the_results": {"notes": ["Electrons: 470 mₑ at 2° from c, 520 along b and 1800 at 2° from the normal to the bc plane, with a harmonic mean of 650. Their density-of-states mass, with all bands and valleys, is 25.9 mₑ. At the edge's own wavevector, the next band of its spin lies 0.02 eV higher. Among the states within 0.1 eV of the edge, that vertical distance falls to zero.", "Holes: 26.1 mₑ along b, 140 along a and 1500 normal to the ab plane, with a harmonic mean of 65. Their density-of-states mass, with all bands and valleys, is 18.2 mₑ. Two bands of one spin meet at the edge, to within 5 meV.", "The gap of these bands, 0.47 eV, is well under HSE06's, 1.66, so their edges may be other states than the real ones, or have other shapes.", "The magnetic cell is twice as large as the crystal's primitive cell. That folds the bands, so the next band can be the same one, brought from another wavevector.", "The remaining notes are on the crystal's structure and ground state.", "In r²SCAN, a gap as narrow as this crystal's is often half the real one, or less."], "on_the_method": {"known_error": "We have no test on magnets or on bands as narrow as its electrons' and holes', whose masses depend strongly on the functional, and whose real carriers often hop as small polarons."}}, "run_times": {"this_property": ["r²SCAN single point with band energies, 6 runs (40 atoms, 48 k-points, spin-polarised): from 56 s (bands at 36 k-points) to 6.4 min (bands at 160 k-points) on 16 vCPUs (Intel Xeon), summing to 20 min.", "BoltzTraP2, band interpolation and Boltzmann transport (40 atoms, 12 bands, 26 irreducible k-points): 4 s on 4 vCPUs (Intel Xeon).", "Together these used 5.2 vCPU-hours."]}}